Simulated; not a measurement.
{"property": "adsorption energy", "adsorbate": "HfCp2Me2", "adsorbate_name": "bis(cyclopentadienyl)dimethylhafnium", "adsorbate_formula": "C12H16Hf", "surface": "TiN(111), with a full layer of NH in the places of the next N", "series": ["Adsorption of compounds of Hf on TiN(111), with a full layer of NH in the places of the next N, changing the ligands", "Adsorption of HfCp2Me2 on TiN(111), changing how the surface is ended"], "definition": "The energy of the slab with one adsorbate, less those of the relaxed clean slab and the free adsorbate, so that a negative one means binding. It has no zero-point, thermal or spin–orbit term.", "method": "Plane-wave PAW DFT, with a dipole correction and Gaussian smearing of 0.2 eV, extrapolated to none. r²SCAN+rVV10 relaxed the slabs at a cutoff of 570 eV with a shifted 2×2 mesh, and their energies are single points with a shifted 3×3 mesh. rev-vdW-DF2 and vdW-DF2 each relaxed the lowest structure and its references again, with no search of its own (so a looser form may be lower in it) and with the slab scaled to its own lattice, at 510 eV (570 for vdW-DF2). The free adsorbate is in a box, at Γ with 0.01 eV of smearing, relaxed from a conformer that the learned potential OrbMol chose. The DFT code's cutoffs are the middle of a smooth edge, and its single points have its search for lower electronic states. The slab's runs have no spin.", "slab": "The slab was cut from the bulk crystal, with 7 atomic layers, of which 4 are Ti. The lowest 3 are held at the bulk's places. A held layer of O covers its back. Its cell has 48 Ti, 48 N, 12 H and 12 O, and one adsorbate on one side, which is 1.08 per nm².", "search": "The learned potential PET-MAD with D3 and another learned potential proposed poses from 240 starts and 48 further moves. DFT took a few steps in 14 trials, and went on to relax 4. The search was for the whole molecule, and didn't look for its reactions, whose products may lie much lower. A further search with PET-MAD, from 80 more starts, let the molecule's ligands slip on its metal, and DFT's trials include its best whole poses. Starts were put in contact, so a barrier may lie between the gas and a structure here.", "known_errors": "This sort of face wasn't checked against measurements. On others r²SCAN+rVV10 mostly bound small adsorbates too strongly, with mean errors of 23% for atoms, radicals and CO on bare metals, 31% for other molecules there and 41% on bare conducting compounds. Against the RPA on its own structures, on Cu, Ru, Mo and TiN, r²SCAN+rVV10 bound molecules more strongly by 0.42 eV on average (44%, in 38 cases), and atoms and radicals by 0.45 eV (12%, in 17). rev-vdW-DF2 did so by 21% and 13%. In 70 random cases, two searches that were at least as thorough as this one differed by over 0.05 eV in five (by up to 1.2 eV, or about 50%), and in a sixth only one of them found a minimum with the molecule whole. So a lower structure is missed in a few per cent or more. In 25 cases, 1.3 to 2 times the area moved the energy by 0.02 eV on average (1%), and 0.19 at most. On ten metallic faces two more held layers moved CO's and O's energies by 0.06 eV on average (2%), and by 0.13 at most.", "notes": ["The full, ordered layer is an idealised ending."], "adsorption_energy_eV": {"r²SCAN+rVV10": -0.79, "rev-vdW-DF2": -0.67, "vdW-DF2": -0.68}, "agreement": "The 3 functionals agree on the sign. They span 0.12 eV, or 15% of r²SCAN+rVV10's value.", "log10_of_the_desorption_rate_per_s": {"about": "Only an estimate, which takes the binding energy for the barrier. Its prefactor of 1e16 per second is assumed, and could be off by two or three powers of ten. Each 0.1 eV of error in the energy is about another, and r²SCAN+rVV10 mostly binds too strongly, so the true rate is probably higher, and may lie outside the range. A reaction may come first.", "150 °C": {"r²SCAN+rVV10": 7, "range_over_the_functionals": [7, 8]}, "300 °C": {"r²SCAN+rVV10": 9, "range_over_the_functionals": [9, 10]}}, "in_r²SCAN+rVV10": {"geometry": {"about": "A bond here is a distance within 0.4 Å of the sum of two covalent radii, or 0.3 Å with H.", "binding": "No atom of it is within bonding distance of the surface, and it has no ordinary hydrogen bond.", "pair_that_comes_nearest_to_a_bond_ang": {"adsorbate H to surface H": 2.03}, "height_of_its_lowest_C_over_the_outermost_N_ang": 3.17, "its_most_changed_bonds_free_and_adsorbed_ang": {"Hf–C": [[2.493, 2.527], [2.525, 2.496], [2.525, 2.537], [2.534, 2.527]]}, "largest_move_in_the_slab_but_for_H_ang": {"Ti": 0.03}, "shortest_distance_to_its_periodic_images_ang": 4.9}, "parts_of_the_energy_eV": {"straining_the_slab": 0.04, "straining_the_adsorbate": 0.0, "between_its_periodic_images_without_the_slab": -0.05, "joining_the_two_in_those_shapes": -0.78}, "rVV10's_term_within_the_whole_eV": -0.6, "bader_charges_e": {"net_on_the_adsorbate's_atoms": -0.01}, "dipole_of_the_free_adsorbate_debye": 1.79, "work_function_clean_and_covered_eV": [2.49, 2.77], "structure": {"about": "In Å, from the slab's nearest atom, with z along the outward normal.", "cell_ang": [[10.347, 0.0, 0.0], [-5.174, 8.961, 0.0], [0.0, 0.0, 31.0]], "adsorbate": ["Hf -0.34 2.31 3.49", "C 1.60 1.26 2.25", "C 1.75 2.67 2.17", "C 2.01 3.14 3.48", "C 2.02 2.04 4.36", "C 1.75 0.88 3.60", "H 1.38 0.61 1.42", "H 1.70 3.25 1.27", "H 2.19 4.17 3.76", "H 2.17 2.07 5.43", "H 1.65 -0.13 3.99", "C -1.75 4.21 4.38", "C -0.80 4.76 3.49", "C -1.09 4.30 2.18", "C -2.23 3.46 2.27", "C -2.63 3.40 3.62", "H -1.79 4.35 5.44", "H 0.00 5.43 3.77", "H -0.56 4.55 1.28", "H -2.69 2.95 1.44", "H -3.44 2.81 4.01", "C -0.71 1.64 5.60", "H -0.26 0.66 5.77", "H -1.79 1.54 5.78", "H -0.32 2.31 6.37", "C -1.35 0.56 2.50", "H -1.34 0.60 1.41", "H -2.40 0.50 2.80", "H -0.87 -0.38 2.79"], "nearest_atoms_of_the_slab": ["H 0.00 0.00 0.00", "H -2.53 1.46 0.00", "H 0.01 2.95 0.01", "H 2.77 4.63 0.02", "H 0.10 6.17 0.02", "H 2.76 1.57 0.00", "H -2.55 4.63 0.00", "H -2.48 -1.38 0.01", "N 0.08 3.06 -0.99", "N 2.68 4.57 -0.99", "H 2.69 -1.43 0.02", "N 0.09 0.08 -1.01", "N 0.09 6.07 -0.99", "N -2.50 1.58 -1.01", "H -5.11 3.07 0.02", "N 2.68 1.58 -1.01", "N -2.50 4.57 -1.01", "N -2.49 -1.40 -1.00", "N 2.68 -1.41 -1.00", "N -5.09 3.08 -1.00", "Ti -1.63 0.09 -2.09", "Ti 0.96 1.57 -2.06", "Ti 0.95 4.57 -2.04", "Ti -1.65 3.08 -2.06", "Ti 3.53 3.08 -2.07", "Ti -1.63 6.06 -2.07", "H 0.08 -2.90 0.02", "H -5.08 0.08 0.02"]}}, "as_the_other_functionals_relaxed_it": {"rev-vdW-DF2": {"lattice_longer_by_percent": 0.1, "distance_from_its_H_to_H_ang": 2.08}, "vdW-DF2": {"lattice_longer_by_percent": 2.5, "distance_from_its_H_to_H_ang": 2.17}}, "orbital_levels_from_the_vacuum_eV": {"about": "An empty level within 1.2 eV of the vacuum is left out.", "r²SCAN+rVV10": {"free_adsorbate": {"highest_filled": -5.95, "lowest_empty": -1.53}}}, "runs_below": "They are those on the slab with its adsorbate, and any that ran out of memory. The references' had like inputs, and are left out with their warnings. The first steps were stopped after six on purpose, which the DFT code can call a failure.", "run_times": ["relaxations with a learned potential, and not DFT (149 atoms): 64 s on one shared H100.", "search for poses with the learned potential PET-MAD-S 1.6.0 and D3, 2 runs (149 atoms): 1,674 to 1,867 s each on 16 vCPUs (AMD EPYC).", "r²SCAN+rVV10 first steps from several poses in the DFT code, 4 runs (149 atoms): 1,050 to 3,928 s each on 8 vCPUs (AMD EPYC, Intel Xeon).", "r²SCAN+rVV10 relaxation, 4 runs (149 atoms): 486 to 753 s each on 8 vCPUs (AMD EPYC, Intel Xeon).", "run in the DFT code that needed more memory, 2 runs: 398 to 700 s each on 8 vCPUs (AMD EPYC).", "r²SCAN+rVV10 single point (149 atoms): 387 s on 16 vCPUs (AMD EPYC).", "r²SCAN+rVV10 single point (149 atoms): 663 s on 8 vCPUs (AMD EPYC).", "rev-vdW-DF2 relaxation (149 atoms): 438 s on 8 vCPUs (AMD EPYC).", "rev-vdW-DF2 single point (149 atoms): 327 s on 8 vCPUs (Intel Xeon).", "vdW-DF2 relaxation (149 atoms): 1,823 s on 8 vCPUs (Intel Xeon).", "vdW-DF2 single point (149 atoms): 140 s on 16 vCPUs (AMD EPYC)."]}